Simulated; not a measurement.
{"formula": "Ce3AlS6", "space_group": "Cmc2_1", "property": "refractive index and optical absorption", "method": {"name": "r²SCAN by independent particles, moved to HSE06's gap, without excitons, local fields, phonons or spin–orbit coupling", "program": "dft", "known_error": "We have no test on magnets, and in our tests on 54 other crystals with direct gaps over 1.2 eV, it missed the refractive index measured below the gap by 3% on average."}, "notes": ["Spin–orbit coupling, which is left out, splits a partly filled f shell, and may change the gap and this spectrum markedly.", "The onsets share the error of HSE06's gap. We have no test on such magnets, and in our tests on 44 magnetic insulators of 3d metals HSE06 missed the measured gap by 0.7 eV on average.", "Coordinates of k are in the reciprocal axes of the conventional cell.", "The remaining notes are on the crystal's structure and ground state.", "r²SCAN leaves the 4f electron of trivalent Ce at the Fermi level, which can make an insulator a metal. A partly filled 4f shell has several states in r²SCAN, and a calculation can end in one that is up to 0.1 eV per atom above the lowest.", "Beside the open 4f shell of trivalent Ce, Eu or Yb, the gap in r²SCAN usually opens at the 4f levels, and was 4 to 8 times too narrow in our tests on five oxides.", "r²SCAN can choose the wrong magnetic order, or give one to a crystal that really has none."], "caution": "Some of these results are doubtful; see the notes after them.", "structure": {"cell": {"a": 11.071, "b": 13.804, "c": 6.659}, "sites": [["Ce", "4a", 0, 0.1038, 0], ["Ce", "8b", 0.1855, 0.398, 0.068], ["Al", "4a", 0, 0.3031, 0.6164], ["S", "4a", 0, 0.2846, 0.2798], ["S", "4a", 0, 0.4565, 0.7438], ["S", "8b", 0.161, 0.0223, 0.2847], ["S", "8b", 0.1598, 0.2374, 0.7765]], "relaxed_in": "r²SCAN", "starting_structure": "a calculated one from the Alexandria database"}, "values": {"refractive_index_at_long_wavelengths": 2.22, "electronic_permittivity": 4.92, "refractive_index_at_589_nm": 2.3, "refractive_index_at_589_nm_by_polarisation": {"along a": 2.32, "along b": 2.27, "along c": 2.32}, "birefringence_at_long_wavelengths": 0.036, "birefringence_at_589_nm": 0.044, "abbe_number": null, "onset_of_direct_absorption_at_1_per_μm_eV": 2.76, "onset_above_band_gap_eV": 0.01, "onset_of_direct_absorption_at_10_per_μm_eV": 4.77, "direct_absorption_at_589_nm_per_μm": 0, "efficiency_of_an_ideal_solar_cell_0.5_μm_thick_by_direct_absorption_percent": 7.2}, "ground_state": {"method": "r²SCAN", "program": "dft", "energy_above_hull_meV_per_atom": 0, "magnetic_order": "ferromagnetic", "kind_of_order_is_decided_in_this_method": false}, "notes_on_the_results": {"notes": ["Every transition is moved up by 2.02 eV, which makes the least direct gap 2.75 eV, as in HSE06. That is also its band gap.", "The transition across r²SCAN's least direct gap, at a point near k = (0, 1, 0.29), is forbidden or nearly so: its Kane energy 2|p|²/m is under 0.01 eV. The first transition at that point whose mean Kane energy is 1 eV or more lies 2.83 eV higher.", "The polarisations' onsets lie close together: their spread, from where one reaches 1 per μm to where all do, is 0.05 eV.", "Up to 10 eV, the mean ε₂, smoothed by 0.1 eV, has peaks of 0.82 at 3.0 eV and 9.3 at 8.5 eV.", "The mean index rises by 0.0871 from 656 to 486 nm, for an Abbe number of 15.0, which doesn't count, since the crystal absorbs at or near those wavelengths.", "Sunlight (AM1.5G) offers 3.5 mA/cm² above the band gap of 2.75 eV, of which a film 500 nm thick on a mirror, with no reflection at its front, absorbs 3.2. With only the radiative loss of a perfect absorber with that gap, a film's efficiency would be 7.2%. That is as uncertain as the absorption near the edge.", "The shift exceeds the gap that it corrects, so the strength of the absorption near the edge is uncertain. Where that absorption is strong, the index is uncertain too, even at long wavelengths. In a magnet one shift for all transitions is crude, and those within an ion's own shell, which colour many such crystals, are missing. r²SCAN misplaces the f levels of Ce, so the transitions from or to them are unreliable.", "The remaining notes are on the crystal's structure and ground state.", "The magnetic order is undecided, since the lowest states are too close to rank with confidence."]}, "run_times": {"this_property": ["HSE06 single point with band energies, with its SCF unconverged, 2 runs (20 atoms, 16 k-points, bands at 4 k-points, spin-polarised): 1.7 to 4.1 min each on 16 vCPUs (Intel Xeon).", "PBEsol+U single point, with its SCF unconverged, 2 runs (20 atoms, 8 k-points, spin-polarised): 9.8 to 14 min each on 4 vCPUs (Intel Xeon).", "PBEsol+U single point, 2 runs (20 atoms, 8 k-points, spin-polarised): 37 s to 18 min each on 4 vCPUs (Intel Xeon).", "PBEsol+U search for the lowest filling of the orbitals (20 atoms, 8 k-points, spin-polarised, light settings): 1.8 min on 4 vCPUs (Intel Xeon).", "HSE06 single point with band energies (20 atoms, 16 k-points, bands at 4 k-points, spin-polarised): 12 min on 32 vCPUs (Intel Xeon).", "r²SCAN single point with independent-particle optics, with its SCF unconverged, 2 runs (20 atoms, 96 k-points, 165 empty bands, spin-polarised): 6.8 to 15 min each on 16 vCPUs (Intel Xeon).", "r²SCAN single point with independent-particle optics (20 atoms, 96 k-points, 165 empty bands, k·p interpolation between the k-points, spin-polarised): 25 min on 32 vCPUs (Intel Xeon).", "r²SCAN single point with independent-particle optics (20 atoms, 96 k-points, 1 k-point for the optics, 102 empty bands, spin-polarised): 14 min on 16 vCPUs (Intel Xeon).", "Together these used 34 vCPU-hours."]}}